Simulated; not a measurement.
{"title": "PH₃(g) → PH₂* + H*, at two neighbouring atoms of a step's edge (bare C and bare C) on otherwise H-covered 4H-SiC(0001) with bilayer steps", "sort": "dissociative adsorption", "process": "epitaxy on 4H-SiC from the vapour, or its doping, pretreatment or contamination", "equation": "PH₃(g) → PH₂* + H*", "surface": "H-covered 4H-SiC(0001) with bilayer steps: the face that ends in Si, with a strip of the top bilayer, four zigzag chains wide, that runs along ⟨11-20⟩ and repeats every eight. The slab is two atomic layers thinner between the strips. The site is at the edge that ends in atoms with one dangling bond each. At the other edge, a top atom of Si is bonded to the lower terrace, and one of C bears two H. The terraces are far narrower than an off-axis wafer's, and only one of the polytype's two sorts of bilayer is on top. Each dangling bond bears H, except at the reacting site. The site is two neighbouring atoms of a step's edge (C and C), which are bare. What it costs to uncover a site isn't counted. In the equation, * marks a group on the surface.", "molecules": ["phosphine"], "series": [{"series": "dissociative adsorption, as the face changes (reaction: PH₃(g) → PH₂* + H*; crystal: 4H-SiC; cover of the other sites: H)", "what_changes": "the face", "here": "(0001) with bilayer steps, at two neighbouring atoms of a step's edge (bare C and bare C)"}, {"series": "dissociative adsorption, as the reaction changes (crystal: 4H-SiC; face: (0001) with bilayer steps; cover of the other sites: H; at two neighbouring atoms of a step's edge (bare C and bare C))", "what_changes": "the reaction", "here": "PH₃(g) → PH₂* + H*"}, {"series": "dissociative adsorption, as the site changes (reaction: PH₃(g) → PH₂* + H*; crystal: 4H-SiC; face: (0001) with bilayer steps; cover of the other sites: H)", "what_changes": "the site", "here": "at two neighbouring atoms of a step's edge (bare C and bare C)"}], "method": {"slab": "The slab has 6 atomic layers, and was built at the bulk's r²SCAN+rVV10 lattice constants. Its lowest two layers are held, as is the underside's ending of H. The top's reconstruction and cover were chosen, and weren't tested against others. For this record DFT relaxed all but the 96 held atoms of the slab's 222 (Si₈₀C₈₀H₆₂), in a periodic cell of 12.30 by 21.30 Å at 90° (2.62 nm²) that is 22.5 Å high.", "dft": "Plane-wave PAW DFT in our DFT code, with a cutoff of 510 eV (around which the plane waves fade out), the single k-point (0.25, 0.25), Gaussian smearing of 0.02 eV and a dipole correction. Each gas is one molecule in a box, at the same cutoff. Structures were converged on r²SCAN+rVV10's own forces, to 0.03 eV/Å unless a doubt says otherwise, by our optimiser, in which a learned potential only chooses the next point. Each energy is then a single point with a search for lower electronic states, magnetic ones included. The values in HSE06-D3(BJ), rev-vdW-DF2, RPBE and ωB97M-V are such single points on r²SCAN+rVV10's structures, and not those methods' own minima or saddles. RPBE has no dispersion term, so can put a state that dispersion binds, as it does a large adsorbed molecule, far too high.", "search": "Paths were searched with the potential PET-MAD (PET-MAD-S 1.6, learned from r²SCAN without spin), with D3(BJ) added. From 2 choices of reacting atoms it relaxed 96 poses with the bonds half made, tried to climb from 2 of them to saddles, and drove the bonds from 10 other starts, and found 10 paths, repeats included. 3 of the lowest paths were then tried in DFT. The record gives one that runs downhill from the gas if there is one, and otherwise the lowest, preferring those without side reactions. Each saddle has a negative curvature in DFT, and was followed down on both sides. A lower path, or another reaction altogether, may exist. Any barrier between the gas and the path's start wasn't searched for in DFT.", "zero_point_terms": "They are harmonic, from the vibrations of 14 atoms at and around the reacting bonds, with all the others held. Each is for r²SCAN+rVV10's own states, and needn't suit a method whose value is between others."}, "known_errors": ["This sort of step missed our check against measurements. Against 3 measured activation energies of hydrides' and HCl's sticking on Si(001) and Ge(001), with zero-point terms added and the lowest of our mechanisms for each, r²SCAN+rVV10 was off by 0.33 eV on average (98% of their mean size), and too low in each. On the same structures the error was 0.26 eV (77%) in HSE06-D3(BJ), 0.21 eV (62%) in rev-vdW-DF2, 0.19 eV (57%) in RPBE. An apparent activation energy of sticking is only a rough measure of the saddle's energy from the gas.", "In 94 random steps of this kind, a second search with two to four times the tries found a path more than 0.1 eV lower, or one with no barrier, in 6, where barriers averaged 1.0 eV. Six slower ones hadn't ended, and neither search can find a mechanism that wasn't among its routes.", "On our structures, mostly of non-metals, VASP's single points repeated 133 of r²SCAN+rVV10's barriers to 0.008 eV on average (1% of their mean size), and 159 reaction energies to 0.012 eV (1%). A finer k-mesh moved such values by under 0.01 eV on average (under 1%), and by 0.17 eV at most.", "Energies are electronic ones, extrapolated to no smearing, with no zero-point, thermal or entropy terms and no spin–orbit coupling. They hold for this slab and coverage, and the slab's size wasn't varied for this case."], "doubts": ["Some of these results are doubtful; see the notes after them."], "reacting_bonds": {"site_and_mechanism": "PH₂ goes to a surface C atom and H to the other", "bonds_to_form": ["P223–C30", "H224–C31"], "bonds_to_break": ["P223–H224"]}, "outcome": "One saddle was found on the path.", "values": [{"quantity": "barrier", "definition": "The energy of the saddle less that of the path's start.", "eV": {"r²SCAN+rVV10": 0.11, "HSE06-D3(BJ)": 0.1, "rev-vdW-DF2": 0.06, "RPBE": 0.08, "ωB97M-V": 0.23}, "agreement": "The slab's 4 methods with dispersion span 0.17 eV, or 155% of r²SCAN+rVV10's value.", "zero_point_term_to_add_eV": {"r²SCAN+rVV10": -0.08}}, {"quantity": "saddle's energy from the gas", "definition": "The energy of the saddle less that of the reactants apart. It's negative where the saddle lies below the gas's level.", "eV": {"r²SCAN+rVV10": -1.34, "HSE06-D3(BJ)": -1.74, "rev-vdW-DF2": -1.5, "RPBE": -0.71, "ωB97M-V": -1.56}, "agreement": "The slab's 4 methods with dispersion agree on the sign, and span 0.40 eV, or 30% of r²SCAN+rVV10's value. RPBE, without dispersion, has the same sign as r²SCAN+rVV10.", "zero_point_term_to_add_eV": {"r²SCAN+rVV10": 0.08}}, {"quantity": "reverse barrier", "definition": "The energy of the saddle less that of the path's end.", "eV": {"r²SCAN+rVV10": 2.07, "HSE06-D3(BJ)": 2.1, "rev-vdW-DF2": 2.05, "RPBE": 2.05, "ωB97M-V": 2.37}, "agreement": "The slab's 4 methods with dispersion span 0.32 eV, or 15% of r²SCAN+rVV10's value.", "zero_point_term_to_add_eV": {"r²SCAN+rVV10": -0.11}}, {"quantity": "adsorption energy", "definition": "The energy of the path's start less that of the reactants apart. It's negative where the gas binds. In that state C30–P223 formed already, though none of the step's bonds has parted. Only places near the reacting sites were searched.", "eV": {"r²SCAN+rVV10": -1.46, "HSE06-D3(BJ)": -1.84, "rev-vdW-DF2": -1.56, "RPBE": -0.79, "ωB97M-V": -1.8}, "agreement": "The slab's 4 methods with dispersion agree on the sign, and span 0.38 eV, or 26% of r²SCAN+rVV10's value. RPBE, without dispersion, has the same sign as r²SCAN+rVV10.", "zero_point_term_to_add_eV": {"r²SCAN+rVV10": 0.17}}, {"quantity": "reaction energy", "definition": "The energy of the path's end less that of the reactants apart. It's negative where the step releases energy. The product is the minimum in which this path ends, and may not be the lowest.", "eV": {"r²SCAN+rVV10": -3.41, "HSE06-D3(BJ)": -3.84, "rev-vdW-DF2": -3.55, "RPBE": -2.77, "ωB97M-V": -3.93}, "agreement": "The slab's 4 methods with dispersion agree on the sign, and span 0.52 eV, or 15% of r²SCAN+rVV10's value. RPBE, without dispersion, has the same sign as r²SCAN+rVV10.", "zero_point_term_to_add_eV": {"r²SCAN+rVV10": 0.19}}], "rate_constants": {"about": "log₁₀ of rates in s⁻¹ over one saddle at one site, by harmonic transition-state theory. Each takes its method's energies, and r²SCAN+rVV10's quantum vibrations of the atoms that the zero-point terms cover, with those under 50 cm⁻¹ raised to that. The spread is that of the methods with dispersion. It isn't the whole error, since tunnelling, other paths, anharmonic motion and the other atoms' entropy are left out. None is given where a barrier is too low for the theory, or from a molecule that the method binds by under 3kT. They haven't been checked against measurements, and aren't rates of growth or etching.", "tables": [{"of": "From the path's start over the saddle. The molecule can desorb instead, so this doesn't rank gases by how readily they react.", "rates": [{"celsius": 1100, "log10_per_second": {"r²SCAN+rVV10": null, "HSE06-D3(BJ)": null, "rev-vdW-DF2": null, "RPBE": null, "ωB97M-V": 12.3}}, {"celsius": 1350, "log10_per_second": {"r²SCAN+rVV10": null, "HSE06-D3(BJ)": null, "rev-vdW-DF2": null, "RPBE": null, "ωB97M-V": 12.4}}, {"celsius": 1600, "log10_per_second": {"r²SCAN+rVV10": null, "HSE06-D3(BJ)": null, "rev-vdW-DF2": null, "RPBE": null, "ωB97M-V": 12.5}}]}, {"of": "Backwards from the path's end over the saddle.", "rates": [{"celsius": 1100, "log10_per_second": {"r²SCAN+rVV10": 5.5, "HSE06-D3(BJ)": 5.4, "rev-vdW-DF2": 5.6, "RPBE": 5.6, "ωB97M-V": 4.4}, "spread_in_decades": 1.2}, {"celsius": 1350, "log10_per_second": {"r²SCAN+rVV10": 6.6, "HSE06-D3(BJ)": 6.6, "rev-vdW-DF2": 6.7, "RPBE": 6.7, "ωB97M-V": 5.7}, "spread_in_decades": 1.0}, {"celsius": 1600, "log10_per_second": {"r²SCAN+rVV10": 7.5, "HSE06-D3(BJ)": 7.4, "rev-vdW-DF2": 7.5, "RPBE": 7.5, "ωB97M-V": 6.7}, "spread_in_decades": 0.8}]}]}, "states": {"about": "All of these are r²SCAN+rVV10's, unless a key names another method. An atom's number is its place in the cell, and a bonded neighbour is any atom within about 1.3 times the sum of the covalent radii, which at a saddle can be a mere contact. Energies count from the surface before the step, with any arriving gas far away. An imaginary wavenumber is from DFT's curvature along a direction that the optimiser's model gave, so its size is a lower limit. Stiff vibrations are the harmonic ones above 1300 cm⁻¹, of the atoms around the reacting bonds alone. Bader's charges are left out where their basins were doubtful, and on a slab with covalent bonds between like atoms, where their signs can mislead. Löwdin's are on another scale, and are too positive by the electrons that their orbitals miss, as their mean shows. Atoms' moments are Hirshfeld's. A slab's gap and edges are those of the whole thin slab at its k-points, surface states and underside included, so they aren't the material's own. Those points omit Γ, so they can overstate even the slab's gap, and serve only to compare states. Where a molecule has no bound empty level, its LUMO is a state of its box. The dipole is the whole cell's, and is positive where its positive end is on top.", "in_order": [{"state": "the surface before the step", "is": "a minimum", "stiff_vibrations_per_cm": [2179, 2180, 2191], "bonded_neighbours_Å": {"C30": "Si15 1.84, Si14 1.85, Si46 1.85", "C31": "Si15 1.84, Si16 1.85, Si47 1.85"}, "loewdin_charges_e": {"C30": -0.78, "C31": -0.78, "mean of all atoms": 0.04}, "moments_muB": {"cell": 2.0, "C31": 0.61, "C30": 0.61, "Si15": 0.11}, "gap_eV": {"r²SCAN+rVV10": 1.62, "HSE06-D3(BJ)": 2.3}, "band_edges_from_the_vacuum_eV": {"r²SCAN+rVV10": {"highest_filled": -5.94, "lowest_empty": -4.33}, "HSE06-D3(BJ)": {"highest_filled": -6.32, "lowest_empty": -4.02}}, "dipole_e_Å": -2.42}, {"state": "the arriving gas", "is": "a molecule of PH₃", "lengths_Å": {"P223–H224": 1.42}, "stiff_vibrations_per_cm": [2395, 2403, 2405], "bonded_neighbours_Å": {"P223": "H224 1.42, H225 1.42, H226 1.42", "H224": "P223 1.42"}, "loewdin_charges_e": {"P223": 0.06, "H224": 0.04, "mean of all atoms": 0.05}, "homo_lumo_gap_eV": {"r²SCAN+rVV10": 6.77, "HSE06-D3(BJ)": 6.92}}, {"state": "the adsorbed complex", "is": "a minimum off the path, the lowest that was found with the gas whole, which may lie at another site", "energy_eV": -0.23, "lengths_Å": {"P223–H224": 1.42, "P223–Si14": 3.68, "P223–C30": 3.45}}, {"state": "the path's start", "is": "a minimum", "energy_eV": -1.46, "lengths_Å": {"P223–C30": 1.76, "H224–C31": 2.59, "P223–H224": 1.41}, "stiff_vibrations_per_cm": [2097, 2139, 2157, 2423, 2461, 2493], "bonded_neighbours_Å": {"C30": "P223 1.76, Si14 1.92, Si46 1.95, Si15 1.97", "C31": "Si15 1.79, Si47 1.81, Si16 1.81", "P223": "H226 1.40, H225 1.41, H224 1.41, C30 1.76, Si15 2.76", "H224": "P223 1.41"}, "loewdin_charges_e": {"C30": -0.93, "C31": -1.11, "P223": 0.86, "H224": 0.08, "mean of all atoms": 0.04}, "gap_eV": {"r²SCAN+rVV10": 2.48, "HSE06-D3(BJ)": 3.08}, "dipole_e_Å": -2.1, "other_bonds_since_the_reactants": "Si15–P223 formed"}, {"state": "the saddle", "is": "a saddle", "energy_eV": -1.34, "lengths_Å": {"P223–C30": 1.79, "H224–C31": 1.9, "P223–H224": 1.53}, "angles_deg": {"H224–P223–C30": 96, "P223–H224–C31": 131}, "imaginary_wavenumber_per_cm": 678, "stiff_vibrations_per_cm": [1651, 2119, 2151, 2161, 2431, 2463], "bonded_neighbours_Å": {"C30": "P223 1.79, Si14 1.90, Si46 1.94, Si15 1.95", "C31": "Si15 1.81, Si47 1.83, Si16 1.83", "P223": "H226 1.40, H225 1.41, H224 1.53, C30 1.79, Si15 2.69", "H224": "P223 1.53"}, "loewdin_charges_e": {"C30": -0.93, "C31": -1.06, "P223": 0.7, "H224": 0.1, "mean of all atoms": 0.04}, "gap_eV": {"r²SCAN+rVV10": 2.79, "HSE06-D3(BJ)": 3.36}, "dipole_e_Å": -2.19, "other_bonds_since_the_reactants": "Si15–P223 formed"}, {"state": "the path's end", "is": "a minimum", "energy_eV": -3.41, "lengths_Å": {"P223–C30": 1.9, "H224–C31": 1.1, "P223–H224": 3.2}, "stiff_vibrations_per_cm": [2172, 2178, 2183, 2339, 2359, 3007], "bonded_neighbours_Å": {"C30": "Si14 1.88, Si15 1.89, Si46 1.93, P223 1.90", "C31": "H224 1.10, Si16 1.88, Si15 1.88, Si47 1.88", "P223": "H226 1.42, H225 1.43, C30 1.90", "H224": "C31 1.10"}, "loewdin_charges_e": {"C30": -0.9, "C31": -0.94, "P223": 0.26, "H224": 0.21, "mean of all atoms": 0.04}, "gap_eV": {"r²SCAN+rVV10": 3.33, "HSE06-D3(BJ)": 3.96}, "dipole_e_Å": -2.37}]}, "structures": {"about": "Positions in Å of the reacting groups and the atoms that hold them, with the vacuum along +z. The slab is periodic in its plane, so two bonded atoms may be printed a cell apart. The minima and saddles are r²SCAN+rVV10's.", "the path's start": "Si14 3.06 8.73 12.75; Si15 6.28 8.72 12.72; Si16 9.17 8.82 12.74; C30 4.63 9.67 12.19; C31 7.68 9.64 12.11; Si46 4.63 9.78 10.25; Si47 7.69 9.74 10.31; P223 4.86 11.01 13.31; H224 6.23 11.30 13.48; H225 4.38 10.63 14.57; H226 4.21 12.22 13.07", "the saddle": "Si14 3.07 8.75 12.76; Si15 6.25 8.67 12.71; Si16 9.17 8.83 12.75; C30 4.64 9.65 12.19; C31 7.65 9.65 12.13; Si46 4.63 9.77 10.26; Si47 7.69 9.75 10.30; P223 5.07 11.02 13.26; H224 6.59 10.93 13.05; H225 4.66 10.65 14.56; H226 4.38 12.22 13.06", "the path's end": "Si14 3.06 8.73 12.77; Si15 6.15 8.73 12.75; Si16 9.22 8.76 12.75; C30 4.60 9.66 12.22; C31 7.68 9.62 12.12; Si46 4.61 9.77 10.29; Si47 7.68 9.74 10.25; P223 4.62 11.21 13.32; H224 7.67 10.64 12.55; H225 4.89 10.52 14.53; H226 3.23 11.29 13.63"}, "notes_on_the_results": {"doubts": ["The total spin changes between the reactants apart and the path's start. The crossing between the spin states wasn't calculated, and may lie higher or slow the step.", "The program warned of the electronic state or energy of the adsorbed complex (changed order)."]}, "run_times": ["relaxations with the learned potential PET-MAD and D3(BJ) (222 atoms): 36 s on 8 vCPUs (Intel Xeon).", "r²SCAN+rVV10 relaxation in our DFT code, with the learned potential PET-MAD choosing the steps, 7 runs (222 to 226 atoms): 77 to 607 s each on 16 vCPUs (AMD EPYC).", "r²SCAN+rVV10 single point in our DFT code, with a search for lower electronic states, 10 runs (222 to 226 atoms): 180 to 501 s each on 16 vCPUs (AMD EPYC).", "search for the step's paths with the learned potential PET-MAD and D3(BJ) (226 atoms): 2,458 s on 16 vCPUs (AMD EPYC).", "r²SCAN+rVV10 relaxation of a molecule in our DFT code, with the learned potential PET-MAD choosing the steps, 2 runs (4 atoms): 12 to 22 s each on 8 vCPUs (AMD EPYC).", "r²SCAN+rVV10 single point of a molecule in our DFT code, with a search for lower electronic states (4 atoms): 16 s on 8 vCPUs (AMD EPYC).", "r²SCAN+rVV10 search for saddles and their ends in our DFT code, with the learned potential PET-MAD choosing the steps (226 atoms): 2,978 s on 16 vCPUs (AMD EPYC).", "rev-vdW-DF2 single point of a molecule in our DFT code, with a search for lower electronic states (4 atoms): 9 s on 8 vCPUs (AMD EPYC).", "RPBE single point of a molecule in our DFT code, with a search for lower electronic states (4 atoms): 6 s on 8 vCPUs (AMD EPYC).", "HSE06-D3(BJ) single point of a molecule in our DFT code, with a search for lower electronic states (4 atoms): 10 s on 8 vCPUs (AMD EPYC).", "ωB97M-V single point of a molecule in our DFT code, with a search for lower electronic states (4 atoms): 29 s on 8 vCPUs (AMD EPYC).", "rev-vdW-DF2 single point in our DFT code, with a search for lower electronic states (222 atoms): 195 s on 16 vCPUs (AMD EPYC).", "RPBE single point in our DFT code, with a search for lower electronic states (222 atoms): 178 s on 16 vCPUs (AMD EPYC).", "HSE06-D3(BJ) single point in our DFT code, with a search for lower electronic states (222 atoms): 53 s on one H200.", "ωB97M-V single point in our DFT code, with a search for lower electronic states (222 atoms): 100 s on one H200.", "rev-vdW-DF2 single points on 3 structures in our DFT code, with a search for lower electronic states (226 atoms): 337 s on 16 vCPUs (AMD EPYC).", "RPBE single points on 3 structures in our DFT code, with a search for lower electronic states (226 atoms): 348 s on 16 vCPUs (AMD EPYC).", "HSE06-D3(BJ) single points on 3 structures in our DFT code, with a search for lower electronic states (226 atoms): 84 s on one H200.", "ωB97M-V single points on 3 structures in our DFT code, with a search for lower electronic states (226 atoms): 232 s on one H200.", "r²SCAN+rVV10 force constants by finite differences in our DFT code, 4 runs (222 to 226 atoms): 1,642 to 1,805 s each on 16 vCPUs (AMD EPYC).", "r²SCAN+rVV10 force constants by finite differences in our DFT code (4 atoms): 36 s on 8 vCPUs (AMD EPYC)."]}